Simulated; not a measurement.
{"property": "how strain changes a hop's barrier", "host": "zinc-blende GaAs", "formula": "GaAs", "defect": "Hf on a site of Ga paired with a vacancy of Ga", "symbol": "Hf_Ga–v_Ga", "method": "Plane-wave PAW DFT in our DFT code, in a supercell of 256 sites with one k-point away from Γ, Gaussian smearing of 0.01 eV and no symmetry, at 0 K and without vibrations, dispersion or spin–orbit coupling. The starts are the lowest form and the highest saddle of the lowest path for long-range travel that a search with elastic bands had found in r²SCAN, without strain and with an older build. That path keeps the vacancy within 5.6 Å of the guest. r²SCAN relaxed the atoms to 0.005 eV/Å without strain, and to 0.01 at each strain of the series. The saddle, to twice those forces, came from a minimum-mode search that tested its curvature and order once but not its ends, and was mostly followed by relaxations across that mode and our own Newton steps along it. HSE06 and PBEsol each moved the atoms again, without strain. Each method has its own lattice and elastic constants, and its cutoff's middle is 450 eV in r²SCAN, 390 eV in HSE06 and 390 eV in PBEsol. Each relaxed cell was searched for lower electronic states. A strained one starts from the unstrained structure and magnetic order, so another form may come lower under strain. Dipoles come from the stress less the perfect supercell's, averaged over the defect's own symmetry. Charged formation energies have Kumagai and Oba's correction, with r²SCAN's static permittivity and its slope in the strain. Their dipoles take the band edge's own slope, in place of the program's estimated offset. A barrier is a plain difference of energies.", "known_error": "This kind missed its check against measurements. The main methods missed five measured migration volumes, all small, by 93% of their mean size on average. Only one was in a host with a gap, germanium, where r²SCAN has the right sign but over twice the size. No saddle's anisotropy was checked. A migration volume can depend on the supercell's size, mostly in oxides and Ge. In r²SCAN a larger supercell changed 13 of 77 migration volumes by over 10% and 0.5 Å³, with a median of 19% among those. Ten of them were among the 32 in oxides, and two among the five in Ge.", "definitions": "Strain and stress are positive in tension. The conventional cell's a lies along x and its b in the plane of x and y, and tensors are listed as xx, yy, zz, yz, xz and xy. The elastic dipole is minus the formation energy's slope in the strain, with the atoms' chemical potentials fixed. The relaxation volume is that energy's slope in the pressure, where 1 Å³ is 6.24 meV/GPa. It's the crystal's change of volume at a fixed number of sites. An atom's listed neighbours are only its nearest, and may leave out bonds that are over about a tenth longer. So these volumes and the series leave out the new site that a vacancy's atom may take elsewhere, which its formation volume and enthalpy would include. A charged defect's values depend on where its electrons go, and have the Fermi level tied to the valence band's top unless they name the conduction band. Where a strain splits either edge, dipoles and slopes take its mean. The barrier is the saddle's energy over the lowest form's, which needn't lie beside it, and leaves out the defect's formation. The migration dipole is the saddle's less the mean over the lowest form's orientations, and a positive migration volume means that pressure raises the barrier. Under biaxial strain the crystal is a film on the named plane with a free face, and under uniaxial stress a bar along the named direction with free sides, both by linear elasticity. Slopes are for the printed orientation under each equivalent plane or direction. The series takes at each sign the one that lowers the energy most, as if the defect could turn, and does so for the form and the saddle separately, so it gives the easiest copy of this hop, which needn't be enough for long-range travel. The barrier's slopes hold only while a strain splits the lowest form's orientations by less than kT.", "notes": ["Another saddle on the path lay within 0.15 eV of this one, and could become the highest under strain.", "Another form lay within 0.15 eV of the lowest, and could fall below it under strain.", "This charge needn't be the stable one at a given Fermi level."], "host_crystal": {"space_group": "F-43m", "a_b_c_Å": {"r²SCAN": [5.668, 5.668, 5.668], "HSE06": [5.684, 5.684, 5.684], "PBEsol": [5.659, 5.659, 5.659]}, "volume_per_atom_Å3": {"r²SCAN": 22.76, "HSE06": 22.95, "PBEsol": 22.66}, "bulk_modulus_GPa": {"r²SCAN": 72, "HSE06": 72, "PBEsol": 69}, "elastic_constants_in_r²SCAN_GPa": {"C11": 117, "C12": 50, "C44": 60}, "band_gap_eV": {"r²SCAN": 0.96, "HSE06": 1.28, "PBEsol": 0.43}, "gap_under_pressure_meV_per_GPa": {"r²SCAN": 110.7, "HSE06": 117.0, "PBEsol": 107.0}}, "lowest_form": {"charge": -2, "net_spin_μB": 0, "structure_in_r²SCAN": {"point_group_within_0.04_Å": "m", "in_words": "One Hf has 4 As at 2.52 to 2.60 Å, and lies on a site of Ga, which in the perfect crystal has 4 neighbours at a mean 2.45 Å. A site of Ga, which in the perfect crystal has 4 neighbours at a mean 2.45 Å, is empty, with 4 As at 2.17 to 2.29 Å from its middle.", "nearest_atoms_Å": ["Hf 1.38 -1.38 0.01", "As -2.64 2.64 1.24", "As -2.65 0.12 -1.28", "As -0.12 2.65 -1.28", "As -0.10 0.10 1.40", "As 2.90 0.07 -1.50", "As -0.07 -2.90 -1.50", "As 2.91 -2.91 1.47"]}, "Bader_charges_and_volumes_in_r²SCAN": "Hf +1.79 e and 17.4 Å³; the perfect host's As -0.77 e and 28.9 Å³; the perfect host's Ga +0.77 e and 16.6 Å³", "elastic_dipole_eV": {"r²SCAN": [-1.7, -1.7, -0.9, -0.2, 0.2, 1.2], "HSE06": [-1.8, -1.8, -1.1, -0.3, 0.3, 1.1], "PBEsol": [-4.4, -4.4, -3.8, -0.5, 0.5, 0.8]}, "relaxation_volume_Å3": {"r²SCAN": -3.1, "HSE06": -3.6, "PBEsol": -9.7}, "relaxation_volume_with_the_Fermi_level_at_the_conduction_band_Å3": {"r²SCAN": -38.5, "HSE06": -41.1, "PBEsol": -43.9}}, "saddle": {"charge": -2, "net_spin_μB": 0, "structure_in_r²SCAN": {"point_group_within_0.04_Å": "1", "in_words": "One Hf has 4 As at 2.52 to 2.60 Å and 1 Ga at 3.14 Å, and lies on a site of Ga, which in the perfect crystal has 4 neighbours at a mean 2.45 Å. One Ga lies between the sites, with 1 As at 2.34 Å, 1 As at 2.57 Å and 1 Hf at 3.14 Å. A site of Ga, which in the perfect crystal has 4 neighbours at a mean 2.45 Å, is empty, with 2 As at 2.19 to 2.23 Å and 2 As at 2.43 to 2.48 Å from its middle. A site of Ga, which in the perfect crystal has 4 neighbours at a mean 2.45 Å, is empty, with 1 As at 2.13 Å, 2 As at 2.33 to 2.35 Å and 1 As at 3.12 Å from its middle. The host's other largest moves are As by 0.67 Å, Ga by 0.34 Å and As by 0.33 Å.", "nearest_atoms_Å": ["Ga -0.24 0.28 -0.60", "Hf 0.97 -2.01 1.17", "As -3.00 2.12 2.35", "As 2.33 2.10 -2.99", "As 0.06 2.59 -0.69", "As -2.99 -0.51 -0.30", "As -0.42 -0.43 2.55", "As 2.43 -0.52 -0.25", "As -0.46 -0.61 -3.00", "As 2.55 -3.47 2.64", "As -0.52 -3.44 -0.42", "Ga -2.04 -2.09 -1.88"]}, "Bader_charges_and_volumes_in_r²SCAN": "Hf +1.74 e and 16.8 Å³; Ga +0.65 e and 17.6 Å³", "elastic_dipole_eV": {"r²SCAN": [-2.9, 2.2, -0.9, 1.0, 2.2, 2.2], "HSE06": [-3.5, 2.0, -1.2, 1.0, 2.4, 1.6], "PBEsol": [-5.2, -1.3, -3.5, 0.9, 2.5, 2.0]}, "relaxation_volume_Å3": {"r²SCAN": -1.2, "HSE06": -2.0, "PBEsol": -7.7}, "relaxation_volume_with_the_Fermi_level_at_the_conduction_band_Å3": {"r²SCAN": -36.7, "HSE06": -39.5, "PBEsol": -42.0}}, "hop": {"largest_moves_between_its_ends": "Ga by (-2.7, 0.0, 2.7) Å", "barrier_eV": {"r²SCAN": 1.93, "HSE06": 1.95, "PBEsol": 1.64}, "migration_dipole_eV": {"r²SCAN": [-1.5, 3.6, 0.4, 1.0, 2.2, 2.2], "HSE06": [-1.9, 3.6, 0.4, 1.0, 2.4, 1.6], "PBEsol": [-1.0, 2.8, 0.7, 0.9, 2.5, 2.0]}, "migration_volume_Å3": {"r²SCAN": 1.9, "HSE06": 1.6, "PBEsol": 1.9}, "slopes_of_the_barrier": {"meV_per_%_of_biaxial_strain": {"(0 0 1)": {"r²SCAN": -17, "HSE06": -14, "PBEsol": -12}, "(0 1 0)": {"r²SCAN": 41, "HSE06": 46, "PBEsol": 29}, "(1 0 0)": {"r²SCAN": -53, "HSE06": -56, "PBEsol": -44}}, "meV_per_%_of_strain_under_uniaxial_stress": {"[1 1 0]": {"r²SCAN": -31, "HSE06": -23, "PBEsol": -27}, "[1 -1 0]": {"r²SCAN": 14, "HSE06": 9, "PBEsol": 15}, "[1 0 -1]": {"r²SCAN": 43, "HSE06": 47, "PBEsol": 39}, "[0 1 1]": {"r²SCAN": -37, "HSE06": -38, "PBEsol": -31}, "[0 1 -1]": {"r²SCAN": -15, "HSE06": -18, "PBEsol": -12}, "[1 0 1]": {"r²SCAN": -2, "HSE06": -2, "PBEsol": -11}}}, "classical_rates_with_an_assumed_prefactor_of_1e13_per_s": {"at_400_°C": {"log10_of_hops_per_s": {"r²SCAN": -1.4, "HSE06": -1.6, "PBEsol": 0.7}, "factor_at_1_GPa_of_pressure": {"r²SCAN": 0.82, "HSE06": 0.84, "PBEsol": 0.81}, "range_of_the_methods_in_decades": 2.4}}}, "agreement_of_the_methods": "Each of the defect's volumes and slopes has 3 methods. Of the 14 that aren't close to zero, they agree on every sign, and their range is a median 27% of the largest size. A repeat with r²SCAN in VASP gave no value of the migration volume. Its run didn't finish.", "series_in_r²SCAN": {"hydrostatic_pressure": {"volume_change_%": [-1.5, 0.0, 1.5], "pressure_GPa": [1.13, 0.0, -1.05], "lowest_form": {"mean_distance_from_Hf_to_its_4_nearest_As_Å": [2.568, 2.576, 2.583], "mean_distance_from_an_empty_site_of_Ga_to_its_neighbours_Å": [2.174, 2.21, 2.246]}, "saddle": {"mean_distance_from_Hf_to_its_4_nearest_As_Å": [2.558, 2.564, 2.57], "mean_distance_from_an_empty_site_of_Ga_to_its_neighbours_less_any_that_has_left_its_site_Å": [2.38, 2.407, 2.435]}, "barrier_eV": [1.94, 1.929, 1.914]}, "biaxial_strain_on_(0 0 1)_unless_another_is_named": {"strain_%": [-2.0, -1.0, 0.0, 1.0, 2.0], "stress_GPa": [-2.68, -1.29, 0.0, 1.2, 2.31], "volume_change_per_unit_strain": 1.15, "lowest_form": {"plane": ["(0 0 1)", "(0 0 1)", null, "(0 1 0)", "(0 1 0)"], "mean_distance_from_Hf_to_its_4_nearest_As_Å": [2.566, 2.571, 2.576, 2.582, 2.588], "mean_distance_from_an_empty_site_of_Ga_to_its_neighbours_Å": [2.165, 2.187, 2.21, 2.239, 2.27]}, "saddle": {"plane": ["(0 1 0)", "(0 1 0)", null, "(1 0 0)", "(1 0 0)"], "mean_distance_from_Hf_to_its_4_nearest_As_Å": [2.556, 2.56, 2.564, 2.569, 2.574], "mean_distance_from_an_empty_site_of_Ga_to_its_neighbours_less_any_that_has_left_its_site_Å": [2.363, 2.385, 2.407, 2.428, 2.446]}, "barrier_eV": [1.854, 1.895, 1.929, 1.871, 1.802]}, "uniaxial_stress_along_[1 1 0]_unless_another_is_named": {"strain_%": [-1.0, 0.0, 1.0], "stress_GPa": [-1.26, 0.0, 1.19], "volume_change_per_unit_strain": 0.56, "lowest_form": {"direction": ["[1 -1 0]", null, "[1 1 0]"], "mean_distance_from_Hf_to_its_4_nearest_As_Å": [2.573, 2.576, 2.578], "mean_distance_from_an_empty_site_of_Ga_to_its_neighbours_Å": [2.202, 2.21, 2.226]}, "saddle": {"direction": ["[1 0 -1]", null, "[0 1 1]"], "mean_distance_from_Hf_to_its_4_nearest_As_Å": [2.563, 2.564, 2.566], "mean_distance_from_an_empty_site_of_Ga_to_its_neighbours_less_any_that_has_left_its_site_Å": [2.393, 2.407, 2.42]}, "barrier_eV": [1.9, 1.929, 1.896]}}, "run_times": ["r²SCAN relaxation and search for lower states of the perfect supercell, in our DFT code (256 atoms): 281 s on 32 vCPUs (AMD EPYC).", "r²SCAN relaxation and search for lower states, in our DFT code (255 atoms): 1,576 s on 32 vCPUs (Intel Xeon).", "r²SCAN relaxations and searches for lower states under strain of the perfect supercell, in our DFT code, 8 runs (256 atoms): 473 to 864 s each on 32 vCPUs (AMD EPYC).", "r²SCAN relaxations and searches for lower states under strain, in our DFT code (255 atoms): 3,785 s on 32 vCPUs (AMD EPYC).", "r²SCAN saddle search and search for lower states, in our DFT code (255 atoms): 1,340 s on 32 vCPUs (AMD EPYC).", "r²SCAN saddle searches and searches for lower states under strain, in our DFT code (255 atoms): 10,477 s on 32 vCPUs (AMD EPYC 9755).", "HSE06 relaxation and search for lower states of the perfect supercell, in our DFT code (256 atoms): 90 s on one H200.", "HSE06 relaxation and search for lower states, in our DFT code (255 atoms): 102 s on one H100.", "HSE06 saddle search and search for lower states, in our DFT code (255 atoms): 103 s on one H100.", "PBEsol relaxation and search for lower states of the perfect supercell, in our DFT code (256 atoms): 171 s on 32 vCPUs (AMD EPYC).", "PBEsol relaxation and search for lower states, in our DFT code (255 atoms): 471 s on 32 vCPUs (AMD EPYC 9755).", "PBEsol saddle search and search for lower states, in our DFT code (255 atoms): 826 s on 32 vCPUs (AMD EPYC 9755)."]}